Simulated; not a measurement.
{"material": "amorphous SiO₂/largely crystalline HfO₂ with an oxide layer of 75% Li and 25% Ga", "family": "dipole layers between amorphous silica and largely crystalline hafnia", "design": {"dopant": "Li", "codopant": "Ga", "share": 25}, "added_cations_1e14_per_cm2": {"Ga": 1.81, "Li": 5.44}, "method": "Learned potentials made this structure. NEP89 quenched the two films, and PET-MAD relaxed them, and then, with every mass set to 25 u, melted the middle of the stack at 5000 K, held it at 3200 K for 4.5 ps, cooled it to 1400 K in 9 ps and then to 100 K, and relaxed it. r²SCAN at 500 eV (PAW, Γ point, dipole correction) then relaxed it for up to 12 steps, towards 0.12 eV/Å. Atoms tagged 0 stayed where the potentials put them, and those tagged 2 moved as one body. The undoped stacks' and crystalline oxides' values were calculated beforehand in the DFT code, with the same PAW files. A threshold shift is the vacuum step of a blank, which is the same stack with a layer of HfO₂, less this stack's.", "check_against_measurements": "This method missed its check: for six elements, differences between mean shifts were 0.32 V off, where 0.25 was allowed and predicting no change gives 0.44. That supports a large change's direction, and not its size. The other quantities are unchecked. No measured shift was compared for Ga. No measured shift was compared for Li.", "limits": "There is no silicon channel, gate metal or fixed charge, and the layer was put at the interface by hand. The potentials have no explicit long-range electrostatics. PET-MAD's energies favour large dipoles more than r²SCAN's do, so it probably exaggerates differences between layers. The slab's free faces can set its gap. The melt's height is fixed by an assumed volume for each oxide, which the added thickness mostly repeats.", "note": "This is one small glass. Its step scatters from glass to glass by 0.6 to 1.2 V, depending on the layer, so only the mean of many is a prediction. A state's shares are as the DFT code divides it among the atoms, and another division would give other shares.", "zero_of_the_shifts": "The blank only adds HfO₂ to HfO₂, which should shift nothing, yet its vacuum step lies 0.26 ± 0.05 V from that of the stack with no layer, for an unknown cause. So the zero of these shifts is unsure by about that much, and those from the blank were mostly more negative than the measured ones.", "threshold_shift_of_all_cells_V": {"mean": -0.715, "standard_error": 0.075, "cells": 126, "mean_from_the_stack_with_no_layer": -0.449}, "r2SCAN": {"vacuum_step_hafnia_less_silica_eV": 0.078, "slab_gap_eV": 3.699, "highest_filled_state_shares": {"O": 0.94, "Si": 0.0, "Hf": 0.03, "Li": 0.01, "Ga": 0.01}, "lowest_empty_state_shares": {"O": 0.67, "Si": 0.23, "Hf": 0.0, "Li": 0.09, "Ga": 0.0}, "threshold_shift_V": -0.846, "largest_force_left_eV_per_angstrom": 0.035, "dopants": {"Ga": {"effective_coordination_number": 3.91, "oxygen_bond_angstrom": 1.845, "share_of_its_oxygens_on_Si": 0.38, "share_of_its_oxygens_on_Hf": 0.62}, "Li": {"effective_coordination_number": 2.6, "oxygen_bond_angstrom": 1.892, "share_of_its_oxygens_on_Si": 0.56, "share_of_its_oxygens_on_Hf": 0.56}}, "Si_O_Si_bridges": 42, "oxygens_on_one_Si": 12, "O_O_bonds": 0}, "structure_from_the_learned_potentials": {"cell_angstrom": [10.5, 10.5, 28.0], "elements": "O Si Si O O Si Si O O Si O O O O O O Si Si O O O O O Si O O O O O Si O O Si Si Si O O O O O Si O Si O O Si O Si O O O O O O Si Si Si O Si O Si O O O O O Si Si Si O O O O O Hf O O O O O Hf O Hf O Hf O O O O Hf O O O O O Hf O Hf Hf O Hf O O Hf Hf O O O O Hf O O Hf O O Hf Hf O Hf Hf O Hf Hf O O O Hf O O O O Hf O Hf O O Hf Hf O O O O O O Li O Li Ga O Li Ga Li Li Li O O O O", "tags": "10001001011011011111001100001111101001110010110010011001110010110010011122221221212122121122222112222121121211221221121211111121211221122211111111111111111111", "positions_angstrom": [[1.904, 6.717, 10.316], [0.858, 0.258, 6.574], [0.683, 7.931, 6.226], [0.767, 7.976, 7.856], [4.628, 9.436, 13.678], [5.648, 7.048, 6.48], [1.409, 3.101, 6.639], [4.304, 8.406, 10.904], [6.904, 7.275, 5.428], [3.351, 2.199, 14.776], [2.41, 5.492, 13.801], [8.52, 2.298, 8.101], [1.905, 2.4, 14.104], [5.316, 0.336, 11.581], [2.857, 6.079, 7.946], [0.275, 4.021, 10.203], [4.256, 0.216, 12.794], [4.99, 7.933, 14.088], [9.147, 7.878, 11.224], [2.696, 0.024, 12.34], [10.346, 3.455, 6.381], [1.143, 9.414, 5.692], [8.624, 1.131, 18.343], [9.375, 9.466, 10.999], [4.306, 6.373, 5.825], [8.108, 4.556, 6.88], [7.948, 8.412, 7.513], [8.141, 2.042, 5.628], [7.969, 10.233, 11.264], [7.74, 2.644, 9.487], [8.806, 5.349, 11.54], [1.909, 9.482, 10.206], [5.114, 7.086, 11.146], [8.178, 8.204, 5.892], [6.556, 0.157, 10.614], [1.36, 10.481, 8.097], [1.685, 6.778, 5.698], [1.621, 1.724, 10.591], [6.19, 9.53, 9.46], [0.066, 10.262, 11.82], [8.206, 0.493, 6.182], [6.148, 6.028, 7.629], [9.656, 3.976, 11.397], [6.993, 0.261, 7.277], [3.319, 1.163, 16.009], [1.532, 0.251, 11.264], [1.627, 2.932, 8.226], [8.802, 3.104, 6.705], [9.894, 9.52, 9.464], [5.395, 8.51, 7.21], [6.852, 3.969, 9.131], [8.634, 2.827, 10.804], [4.514, 5.956, 10.116], [9.749, 0.4, 6.696], [2.838, 5.842, 6.352], [1.58, 3.174, 9.805], [8.258, 6.601, 10.711], [6.723, 7.016, 11.004], [6.639, 9.308, 7.945], [1.596, 1.596, 6.006], [10.169, 1.121, 17.893], [2.412, 4.269, 6.066], [4.885, 3.938, 12.177], [6.639, 1.531, 9.8], [9.667, 7.594, 5.703], [8.064, 9.692, 5.187], [2.926, 5.794, 9.59], [0.899, 9.18, 8.947], [7.376, 5.182, 8.197], [8.323, 6.138, 9.127], [10.325, 3.634, 12.774], [2.865, 4.159, 9.979], [4.659, 6.386, 21.002], [4.329, 8.135, 22.812], [3.18, 9.885, 22.387], [7.138, 4.636, 22.766], [8.72, 4.862, 18.856], [9.582, 8.138, 22.81], [7.18, 9.889, 20.807], [5.98, 2.694, 17.071], [0.517, 1.136, 21.28], [5.962, 8.162, 19.111], [5.773, 4.635, 21.288], [8.522, 8.091, 18.776], [3.183, 2.885, 22.384], [1.886, 4.641, 22.763], [2.87, 9.196, 16.953], [7.186, 6.38, 20.805], [3.938, 7.391, 15.178], [7.214, 9.793, 18.512], [4.656, 2.886, 20.994], [4.655, 9.888, 21.002], [9.908, 6.389, 20.997], [1.884, 1.136, 22.753], [9.581, 4.641, 22.813], [2.049, 9.765, 18.658], [3.28, 8.079, 19.114], [8.436, 6.386, 22.39], [5.772, 1.138, 21.291], [9.579, 1.131, 22.808], [8.435, 2.887, 22.395], [4.847, 6.869, 12.8], [1.931, 2.89, 20.8], [1.993, 2.761, 18.728], [4.564, 4.875, 13.715], [7.187, 2.886, 20.808], [5.563, 9.875, 17.169], [9.907, 2.89, 21.004], [0.284, 10.254, 17.2], [9.775, 8.247, 17.085], [9.901, 9.886, 20.992], [7.14, 8.135, 22.758], [9.888, 4.576, 17.175], [1.931, 9.883, 20.799], [1.936, 6.385, 20.8], [7.315, 3.042, 18.473], [7.348, 6.364, 18.692], [4.326, 1.14, 22.812], [4.475, 8.008, 17.466], [3.183, 6.385, 22.388], [3.157, 0.948, 18.89], [4.647, 1.358, 17.55], [1.875, 6.531, 18.756], [5.98, 6.569, 17.123], [1.052, 4.599, 19.042], [8.206, 9.444, 16.705], [0.522, 4.64, 21.285], [3.604, 3.254, 17.916], [1.888, 8.138, 22.757], [0.666, 1.034, 19.221], [0.677, 8.23, 19.063], [8.435, 9.885, 22.389], [7.137, 1.14, 22.767], [1.849, 6.542, 15.537], [3.102, 6.274, 17.214], [4.328, 4.631, 22.807], [0.521, 8.139, 21.282], [5.769, 8.137, 21.288], [8.379, 3.471, 16.796], [6.112, 1.106, 19.124], [6.142, 4.644, 19.138], [8.59, 6.448, 16.572], [3.98, 3.624, 15.187], [0.336, 2.548, 17.361], [4.069, 9.223, 9.388], [6.319, 5.169, 14.546], [4.811, 4.286, 16.895], [7.035, 6.413, 15.565], [4.378, 1.519, 13.683], [4.901, 4.009, 10.435], [1.167, 4.043, 13.909], [1.691, 9.879, 15.659], [2.51, 8.02, 11.377], [6.806, 9.632, 15.562], [0.582, 4.853, 15.468], [6.499, 7.999, 14.666], [0.489, 6.472, 17.318], [0.673, 8.125, 15.408]]}, "structure_after_r2SCAN": {"cell_angstrom": [10.5, 10.5, 28.0], "elements": "O Si Si O O Si Si O O Si O O O O O O Si Si O O O O O Si O O O O O Si O O Si Si Si O O O O O Si O Si O O Si O Si O O O O O O Si Si Si O Si O Si O O O O O Si Si Si O O O O O Hf O O O O O Hf O Hf O Hf O O O O Hf O O O O O Hf O Hf Hf O Hf O O Hf Hf O O O O Hf O O Hf O O Hf Hf O Hf Hf O Hf Hf O O O Hf O O O O Hf O Hf O O Hf Hf O O O O O O Li O Li Ga O Li Ga Li Li Li O O O O", "tags": "10001001011011011111001100001111101001110010110010011001110010110010011122221221212122121122222112222121121211221221121211111121211221122211111111111111111111", "positions_angstrom": [[1.976, 6.596, 10.362], [0.858, 0.258, 6.574], [0.683, 7.931, 6.226], [0.767, 7.976, 7.856], [4.612, 8.98, 13.733], [5.648, 7.048, 6.48], [1.409, 3.101, 6.639], [4.392, 8.212, 11.046], [6.904, 7.275, 5.428], [3.356, 1.699, 14.946], [2.329, 4.964, 13.97], [8.52, 2.298, 8.101], [1.926, 1.871, 14.196], [5.435, 0.1, 11.721], [2.857, 6.079, 7.946], [0.371, 3.869, 10.313], [4.35, -0.167, 12.903], [4.929, 7.476, 14.24], [9.166, 7.822, 11.236], [2.817, -0.228, 12.313], [10.346, 3.455, 6.381], [1.143, 9.414, 5.692], [8.605, 0.422, 18.628], [9.434, 9.404, 11.032], [4.306, 6.373, 5.825], [8.108, 4.556, 6.88], [7.948, 8.412, 7.513], [8.141, 2.042, 5.628], [8.056, 10.21, 11.278], [7.718, 2.626, 9.491], [8.967, 5.27, 11.564], [1.971, 9.382, 10.169], [5.156, 6.859, 11.278], [8.178, 8.204, 5.892], [6.615, 0.093, 10.671], [1.36, 10.481, 8.097], [1.685, 6.778, 5.698], [1.768, 1.597, 10.592], [6.232, 9.496, 9.481], [0.169, 10.15, 11.836], [8.206, 0.493, 6.182], [6.148, 6.028, 7.629], [9.713, 3.833, 11.462], [6.993, 0.261, 7.277], [3.308, 0.634, 16.157], [1.646, 0.125, 11.286], [1.627, 2.932, 8.226], [8.802, 3.104, 6.705], [9.912, 9.504, 9.488], [5.395, 8.51, 7.21], [6.852, 3.969, 9.131], [8.634, 2.795, 10.786], [4.577, 5.815, 10.144], [9.749, 0.4, 6.696], [2.838, 5.842, 6.352], [1.66, 3.063, 9.825], [8.314, 6.5, 10.771], [6.774, 6.807, 11.162], [6.639, 9.308, 7.945], [1.596, 1.596, 6.006], [10.142, 0.416, 18.157], [2.412, 4.269, 6.066], [4.711, 3.549, 12.259], [6.641, 1.49, 9.866], [9.667, 7.594, 5.703], [8.064, 9.692, 5.187], [2.989, 5.706, 9.59], [0.899, 9.18, 8.947], [7.376, 5.182, 8.197], [8.322, 6.106, 9.163], [10.288, 3.336, 12.838], [2.941, 4.059, 9.928], [4.647, 5.661, 21.257], [4.317, 7.41, 23.068], [3.168, 9.161, 22.642], [7.126, 3.911, 23.022], [8.695, 4.177, 19.047], [9.57, 7.414, 23.065], [7.168, 9.164, 21.062], [5.916, 1.974, 17.297], [0.504, 0.411, 21.536], [5.92, 7.456, 19.352], [5.761, 3.91, 21.544], [8.485, 7.368, 19.058], [3.171, 2.16, 22.64], [1.873, 3.916, 23.018], [2.907, 8.632, 17.221], [7.174, 5.655, 21.06], [3.853, 6.866, 15.271], [7.188, 9.093, 18.782], [4.644, 2.161, 21.249], [4.643, 9.164, 21.258], [9.896, 5.664, 21.252], [1.872, 0.411, 23.008], [9.569, 3.916, 23.069], [2.014, 9.066, 18.928], [3.24, 7.378, 19.353], [8.424, 5.661, 22.645], [5.759, 0.413, 21.547], [9.567, 0.407, 23.064], [8.423, 2.162, 22.65], [4.816, 6.478, 12.878], [1.919, 2.165, 21.056], [1.967, 2.063, 18.986], [4.477, 4.439, 13.845], [7.174, 2.162, 21.064], [5.554, 9.2, 17.414], [9.895, 2.165, 21.26], [0.254, 9.552, 17.466], [9.73, 7.525, 17.378], [9.889, 9.161, 21.247], [7.128, 7.411, 23.014], [9.848, 3.839, 17.386], [1.919, 9.158, 21.055], [1.923, 5.661, 21.056], [7.255, 2.312, 18.7], [7.298, 5.649, 18.927], [4.313, 0.416, 23.068], [4.45, 7.355, 17.724], [3.171, 5.66, 22.643], [3.122, 0.258, 19.128], [4.581, 0.634, 17.76], [1.847, 5.814, 18.988], [5.923, 5.898, 17.329], [1.033, 3.892, 19.293], [8.18, 8.747, 17.002], [0.51, 3.915, 21.541], [3.55, 2.578, 18.151], [1.876, 7.413, 23.012], [0.637, 0.324, 19.477], [0.65, 7.504, 19.299], [8.422, 9.16, 22.644], [7.125, 0.415, 23.023], [1.788, 5.897, 15.762], [3.063, 5.668, 17.393], [4.316, 3.907, 23.063], [0.508, 7.415, 21.537], [5.757, 7.412, 21.544], [8.348, 2.716, 17.033], [6.083, 0.412, 19.364], [6.114, 3.936, 19.37], [8.525, 5.802, 16.773], [3.941, 3.152, 15.339], [0.3, 1.841, 17.616], [4.093, 9.156, 9.611], [6.268, 4.724, 14.606], [4.754, 3.593, 17.11], [6.959, 5.867, 15.762], [4.448, 1.061, 13.892], [4.829, 3.863, 10.539], [1.126, 3.492, 14.054], [1.626, 9.19, 15.968], [2.565, 7.893, 11.424], [6.799, 9.057, 15.872], [0.535, 4.182, 15.666], [6.407, 7.502, 14.899], [0.45, 5.745, 17.555], [0.635, 7.48, 15.7]]}, "run_times": ["melt and quench of 2 cells with the learned potential PET-MAD, 64 runs (158 atoms): 2,067 to 6,569 s each on 4 vCPUs (AMD EPYC, Intel Xeon).", "r²SCAN relaxation, 126 runs (158 atoms): 96 to 869 s each on 16 vCPUs (AMD EPYC, Intel Xeon).", "HSE06 single point, 4 runs (158 atoms): 362 to 880 s each on 16 vCPUs (AMD EPYC, Intel Xeon)."]}